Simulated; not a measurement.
{"series": "Permittivity and gap: rutile TiO₂ with n times 1 Bi for Ti and 1 interstitial H, in the lowest arrangement found, stress-free", "what_changes": "the share", "about": "These values are gathered from the members' own records, and the series may have further members that aren't given here. A pair of members is compared in the methods that have both. The methods disagree on it if two put it in opposite orders, each by more than any stated margin, and it's otherwise too close to tell if one is within that margin. Signs are counted likewise. A percentage is null where the mean size is within the margin. Agreement between methods doesn't show that they're right.", "quantities": [{"quantity": "1000 over the mean static permittivity", "methods_and_checks": [{"for": ["n = 0"], "about": "DFT in VASP at 0 K, in small ordered cells, from structures that the learned potential PET-MAD proposed. Each functional has its own relaxations. A ferroelectric cell's permittivity is that of one frozen domain. So a dopant or strain that makes it more polar can lower it here, and yet raise it at room temperature, by bringing the Curie point nearer. No such permittivity has a check against measurements. Of the checks against measurements that bear on such cells, r²SCAN+rVV10 passed 1 and missed 2, as the members' records say. Undoped rutile TiO₂ is much too soft here. Its permittivity in r²SCAN+rVV10 is about 270 along a and 440 along c, against a measured 90 and 167 at room temperature, and 115 and 251 at 4 K (Samara and Peercy). So it probably turns polar too readily with strain or dopants. In PBEsol even the stress-free crystal distorts, by its vibration at (½, ½, ¼), which the real one doesn't."}, {"for": ["n = 1 in 16 formula units, Ti₁₅BiHO₃₂", "n = 1 in 8 formula units, Ti₇BiHO₁₆"], "about": "DFT in VASP at 0 K, in small ordered cells, from structures that the learned potential PET-MAD proposed. Each functional has its own relaxations. A ferroelectric cell's permittivity is that of one frozen domain. So a dopant or strain that makes it more polar can lower it here, and yet raise it at room temperature, by bringing the Curie point nearer. No such permittivity has a check against measurements. Of the checks against measurements that bear on such cells, r²SCAN+rVV10 passed 1 and missed 3, as the members' records say. It missed the check of changes with doping and alloying. A doped cell is one arrangement in one shape of cell, either of which can decide the sign of a change. Undoped rutile TiO₂ is much too soft here. Its permittivity in r²SCAN+rVV10 is about 270 along a and 440 along c, against a measured 90 and 167 at room temperature, and 115 and 251 at 4 K (Samara and Peercy). So it probably turns polar too readily with strain or dopants. In PBEsol even the stress-free crystal distorts, by its vibration at (½, ½, ¼), which the real one doesn't."}], "members": [{"member": "n = 0", "note": "Its own record lists a doubt.", "r²SCAN+rVV10": 3.1, "PBEsol": 2.1, "LDA": 4.1}, {"member": "n = 1 in 16 formula units, Ti₁₅BiHO₃₂", "note": "By formal charges, its ions' shifts give a polarisation in µC/cm² of 6.4 in r²SCAN+rVV10, 10.7 in PBEsol and 4.6 in the LDA. Its own record lists a doubt.", "r²SCAN+rVV10": 3.0, "PBEsol": 3.0, "LDA": 4.6}, {"member": "n = 1 in 8 formula units, Ti₇BiHO₁₆", "note": "By formal charges, its ions' shifts give a polarisation in µC/cm² of 17.9 in r²SCAN+rVV10, 18.6 in PBEsol and 16.1 in the LDA. Its own record lists a doubt.", "r²SCAN+rVV10": 16.8, "PBEsol": 17.5, "LDA": 16.5}], "agreement": {"margin": 0.4, "all methods": {"on_each_member's_sign": {"agree": 3, "disagree": 0}, "on_each_pair's_order": {"agree": 2, "disagree": 0, "too_close_to_tell": 1}}, "PBEsol against r²SCAN+rVV10": {"on_each_member's_sign": {"agree": 3, "disagree": 0}, "on_each_pair's_order": {"agree": 2, "disagree": 0, "too_close_to_tell": 1}, "mean_difference": -0.1, "mean_absolute_difference_as_percent_of_the_mean_size": 7.4, "mean_absolute_difference_in_changes_between_members_as_percent_of_their_mean_size": 12.3}, "LDA against r²SCAN+rVV10": {"on_each_member's_sign": {"agree": 3, "disagree": 0}, "on_each_pair's_order": {"agree": 2, "disagree": 0, "too_close_to_tell": 1}, "mean_difference": 0.767, "mean_absolute_difference_as_percent_of_the_mean_size": 12.7, "mean_absolute_difference_in_changes_between_members_as_percent_of_their_mean_size": 13.8}}}, {"quantity": "the permittivity between fields of ±1 MV/cm along the most polarisable axis", "methods_and_checks": [{"for": ["n = 0"], "about": "DFT in VASP at 0 K, in small ordered cells, from structures that the learned potential PET-MAD proposed. Each functional has its own relaxations. Of the checks against measurements that bear on such cells, r²SCAN+rVV10 passed none and missed 1, as the members' records say."}, {"for": ["n = 1 in 16 formula units, Ti₁₅BiHO₃₂", "n = 1 in 8 formula units, Ti₇BiHO₁₆"], "about": "DFT in VASP at 0 K, in small ordered cells, from structures that the learned potential PET-MAD proposed. Each functional has its own relaxations. Of the checks against measurements that bear on such cells, r²SCAN+rVV10 passed none and missed 1, as the members' records say. A doped cell is one arrangement in one shape of cell, either of which can decide the sign of a change."}], "members": [{"member": "n = 0", "note": "Its own record lists a doubt.", "r²SCAN+rVV10": 304.0, "PBEsol": 415.0, "LDA": 272.0}, {"member": "n = 1 in 16 formula units, Ti₁₅BiHO₃₂", "note": "Its own record lists a doubt.", "r²SCAN+rVV10": 276.0, "PBEsol": 355.0, "LDA": 239.0}, {"member": "n = 1 in 8 formula units, Ti₇BiHO₁₆", "note": "Its own record lists a doubt.", "r²SCAN+rVV10": 71.0, "PBEsol": 70.5, "LDA": 74.3}], "agreement": {"margin": 8.2, "all methods": {"on_each_member's_sign": {"agree": 3, "disagree": 0}, "on_each_pair's_order": {"agree": 3, "disagree": 0}}, "PBEsol against r²SCAN+rVV10": {"on_each_member's_sign": {"agree": 3, "disagree": 0}, "on_each_pair's_order": {"agree": 3, "disagree": 0}, "mean_difference": 63.2, "mean_absolute_difference_as_percent_of_the_mean_size": 29.3, "mean_absolute_difference_in_changes_between_members_as_percent_of_their_mean_size": 47.9}, "LDA against r²SCAN+rVV10": {"on_each_member's_sign": {"agree": 3, "disagree": 0}, "on_each_pair's_order": {"agree": 3, "disagree": 0}, "mean_difference": -21.9, "mean_absolute_difference_as_percent_of_the_mean_size": 11.1, "mean_absolute_difference_in_changes_between_members_as_percent_of_their_mean_size": 17.3}}}, {"quantity": "the gap, in eV", "methods_and_checks": [{"for": ["n = 0"], "about": "DFT in VASP at 0 K, in small ordered cells, from structures that the learned potential PET-MAD proposed. Each functional has its own relaxations, but for the hybrids and any G₀W₀, which are on the r²SCAN+rVV10 structures. Of the checks against measurements that bear on such cells, HSE06 passed 1 and missed none, as the members' records say."}, {"for": ["n = 1 in 16 formula units, Ti₁₅BiHO₃₂", "n = 1 in 8 formula units, Ti₇BiHO₁₆"], "about": "DFT in VASP at 0 K, in small ordered cells, from structures that the learned potential PET-MAD proposed. Each functional has its own relaxations, but for the hybrids and any G₀W₀, which are on the r²SCAN+rVV10 structures. Of the checks against measurements that bear on such cells, HSE06 passed 1 and missed none, as the members' records say. A doped cell is one arrangement in one shape of cell, either of which can decide the sign of a change."}], "members": [{"member": "n = 0", "note": "Its own record lists a doubt.", "r²SCAN+rVV10": 2.21, "PBEsol": 1.87, "LDA": 1.84, "HSE06": 3.4, "dielectric-dependent hybrid": 3.0, "G₀W₀": 3.56}, {"member": "n = 1 in 16 formula units, Ti₁₅BiHO₃₂", "note": "Its own record lists a doubt.", "r²SCAN+rVV10": 1.63, "PBEsol": 1.48, "LDA": 1.36, "HSE06": 2.51, "dielectric-dependent hybrid": 2.37}, {"member": "n = 1 in 8 formula units, Ti₇BiHO₁₆", "note": "Its own record lists a doubt.", "r²SCAN+rVV10": 1.89, "PBEsol": 1.85, "LDA": 1.47, "HSE06": 2.79, "dielectric-dependent hybrid": 2.72}], "agreement": {"margin": 0.02, "all methods": {"on_each_member's_sign": {"agree": 3, "disagree": 0}, "on_each_pair's_order": {"agree": 2, "disagree": 0, "too_close_to_tell": 1}}, "PBEsol against r²SCAN+rVV10": {"on_each_member's_sign": {"agree": 3, "disagree": 0}, "on_each_pair's_order": {"agree": 2, "disagree": 0, "too_close_to_tell": 1}, "mean_difference": -0.177, "mean_absolute_difference_as_percent_of_the_mean_size": 9.2, "mean_absolute_difference_in_changes_between_members_as_percent_of_their_mean_size": 51.7}, "LDA against r²SCAN+rVV10": {"on_each_member's_sign": {"agree": 3, "disagree": 0}, "on_each_pair's_order": {"agree": 3, "disagree": 0}, "mean_difference": -0.353, "mean_absolute_difference_as_percent_of_the_mean_size": 18.5, "mean_absolute_difference_in_changes_between_members_as_percent_of_their_mean_size": 25.9}, "HSE06 against r²SCAN+rVV10": {"on_each_member's_sign": {"agree": 3, "disagree": 0}, "on_each_pair's_order": {"agree": 3, "disagree": 0}, "mean_difference": 0.99, "mean_absolute_difference_as_percent_of_the_mean_size": 51.8, "mean_absolute_difference_in_changes_between_members_as_percent_of_their_mean_size": 53.4}, "dielectric-dependent hybrid against r²SCAN+rVV10": {"on_each_member's_sign": {"agree": 3, "disagree": 0}, "on_each_pair's_order": {"agree": 3, "disagree": 0}, "mean_difference": 0.787, "mean_absolute_difference_as_percent_of_the_mean_size": 41.2, "mean_absolute_difference_in_changes_between_members_as_percent_of_their_mean_size": 15.5}}}]}